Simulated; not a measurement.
{"material": "amorphous Mo₇₇Cu₂₃", "nominal_atomic_percent": {"Cu": 23.0, "Mo": 77.0}, "how_its_cells_were_made": "The learned potential PET-MAD-S 1.6 cooled 6 melts of about 100 atoms (starting temperature 1800 to 2100 K) at 14 to 51 K/ps, with its pressure corrected to DFT's, to 45% of their starting temperature, and then to 300 K in a few ps. VASP, in r²SCAN at one k-point, without spin, then relaxed each glass's atoms and volume at 0 K. So fast a quench leaves more disorder than a real glass has, and the composition may really crystallise or unmix.", "cell": "Number 3 of 6. One cell's values scatter about the glass's.", "atoms_in_the_cell": {"Cu": 22, "Mo": 75}, "structure": {"method": "A learned potential's quench, relaxed in r²SCAN by VASP.", "cubic_cell_side_angstrom": 11.371, "positions_angstrom": {"Cu": [[2.34, 4.22, 3.76], [10.7, 0.89, 7.14], [1.58, 4.22, 6.3], [8.5, 0.06, 0.42], [0.74, 3.43, 10.11], [9.73, 2.51, 8.91], [5.19, 9.01, 6.31], [4.0, 0.52, 0.58], [4.03, 7.98, 2.09], [0.48, 2.13, 5.46], [0.68, 2.76, 7.84], [2.66, 1.99, 10.48], [2.12, 0.1, 7.68], [2.91, 5.77, 1.31], [7.43, 11.37, 2.7], [4.68, 9.66, 3.95], [3.11, 3.13, 8.37], [2.86, 10.89, 4.78], [6.28, 1.31, 0.97], [3.03, 4.34, 10.69], [4.5, 7.33, 4.85], [5.53, 10.21, 1.75]], "Mo": [[9.23, 11.25, 9.18], [8.62, 2.17, 2.18], [0.83, 5.9, 11.06], [5.44, 5.3, 0.02], [6.82, 10.32, 7.97], [6.8, 4.05, 6.26], [4.85, 0.28, 6.27], [0.31, 10.77, 5.13], [1.17, 3.77, 1.38], [10.53, 0.01, 2.27], [11.32, 9.78, 8.12], [2.93, 1.92, 6.0], [6.66, 5.82, 4.4], [6.19, 7.78, 0.52], [4.6, 3.0, 4.52], [10.97, 10.09, 11.31], [4.02, 9.34, 11.22], [0.54, 6.91, 7.24], [11.08, 4.94, 4.63], [2.04, 6.46, 5.18], [5.14, 4.99, 8.79], [2.14, 10.42, 2.09], [2.06, 9.06, 6.44], [3.64, 7.13, 7.53], [7.65, 8.19, 5.55], [4.15, 4.92, 6.13], [11.11, 2.5, 3.15], [2.03, 5.48, 8.59], [10.03, 7.24, 0.82], [8.57, 4.06, 3.95], [4.11, 9.56, 8.55], [8.44, 9.12, 1.5], [9.27, 6.94, 3.47], [6.35, 6.58, 7.11], [7.6, 4.06, 8.7], [6.63, 8.13, 3.13], [8.94, 7.87, 7.84], [6.2, 3.6, 2.42], [9.9, 4.65, 10.72], [10.42, 5.03, 8.25], [9.31, 10.21, 6.55], [7.73, 3.6, 0.09], [10.13, 4.65, 1.84], [1.21, 1.12, 0.96], [7.69, 5.88, 1.59], [5.16, 2.85, 10.5], [4.71, 5.53, 2.94], [1.78, 8.39, 9.34], [4.46, 0.6, 9.2], [3.61, 6.94, 10.44], [10.71, 7.37, 9.69], [3.76, 3.01, 1.61], [9.06, 9.79, 3.96], [11.18, 8.95, 2.62], [0.72, 6.3, 2.75], [8.99, 5.88, 6.2], [7.28, 1.47, 9.8], [9.59, 3.19, 6.26], [2.18, 1.54, 3.37], [6.05, 7.9, 9.3], [7.92, 6.27, 9.97], [10.97, 8.04, 5.19], [6.33, 10.49, 10.58], [8.55, 8.99, 10.24], [0.28, 0.85, 9.59], [7.0, 1.89, 4.75], [10.24, 1.94, 0.15], [7.87, 1.31, 7.16], [2.2, 8.5, 3.83], [9.42, 0.99, 4.7], [6.94, 10.68, 5.12], [1.54, 8.16, 0.78], [4.72, 0.87, 3.23], [2.09, 10.75, 10.4], [5.47, 2.36, 7.56]]}}, "density": {"method": "The volume that VASP's r²SCAN gave after the learned potential's quench.", "known_error": "Against 31 measured amorphous metals it was 3% high on average, and its root-mean-square error in a change was 9%.", "g_per_cm3": 9.71}, "resistivity": {"method": "Calculated by the Kubo–Greenwood formula, in r²SCAN without spin, by our plane-wave PAW DFT code, at 500 eV on a shifted 3×3×3 mesh. The formula's delta function is broadened to a half-width of 0.1 eV at 1/e of its height. The conductivity is averaged over the axes. The structure is VASP's relaxed one, with no thermal motion, so the temperature enters only by the Fermi function. Spin–orbit coupling, localisation beyond the cell, and a real sample's impurities, voids and surfaces are left out.", "known_error": "It narrowly missed our bar on 93 measured amorphous metals with under 40% of Mn, Fe and Co. It was about 10% low on average, and the root-mean-square error of the logarithm was 26% (32% among films), against 53% for one constant. By a split made afterwards, the 71 that are based on transition metals give 21% against 28%, with 83% of clearly different pairs in the right order, where our bar is 85%. All ten that measure over 300 µΩ cm came out at 0.4 to 0.7 of that. Only one of the 93 held nitrogen, and none was a boride or phosphide of an early transition metal.", "cautions": ["Some of these results are doubtful; see the notes after them."], "at_300_k_microohm_cm": 119.0, "at_other_broadenings_microohm_cm": {"0.05 eV": 121.0, "0.2 eV": 115.0, "0.4 eV": 111.0}, "notes_on_the_results": {"cautions": ["In this cell, Bragg reflections are stronger than in most of our glasses, and such partial order can lower the resistivity.", "In this cell, the program found no broadening at which the conductivity is level at 300 K.", "Among the checked alloys that were calculated at 100 to 200 µΩ cm, one constant did as well as this method (22%), so a small difference from another such alloy may not be real."]}}, "density_of_states": {"method": "Our sums over the same levels, in r²SCAN without spin, by our plane-wave PAW DFT code, each broadened by exp(−x²/s²) with s = 0.15 eV, and counting both spins.", "known_error": "It wasn't checked against measurements. A measured Sommerfeld coefficient is larger than the bare one, by the electrons' coupling to vibrations and spins.", "at_the_fermi_level_per_ev_and_atom": 0.74}, "run_times": ["r²SCAN ground state and Kubo–Greenwood sums in our DFT code (97 atoms): 291 s on 16 vCPUs (AMD EPYC)."]}